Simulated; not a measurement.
{"formula": "Ba3NbO6", "space_group": "P1", "property": "band gap", "method": {"name": "HSE06, without phonons or spin–orbit coupling", "program": "dft", "known_error": "We have no test on such magnets, and in our tests on 44 magnetic insulators of 3d metals HSE06 missed the measured gap by 0.7 eV on average."}, "notes": ["The least direct gap is taken within one spin.", "HSE06's band edges were sought on its k-mesh, at points where the ground state's bands lie at or near their edges, and where its own levels pointed to a narrower gap. So a place that symmetry doesn't fix is usually taken from those bands, and is only rough.", "Coordinates of k are in the reciprocal axes of the conventional cell.", "The remaining notes are on the crystal's structure and ground state.", "r²SCAN can choose the wrong magnetic order, or give one to a crystal that really has none."], "caution": "The crystal's structure or ground state is in some doubt; see the notes after the results.", "structure": {"cell": {"a": 6.105, "b": 6.125, "c": 6.422, "alpha": 61.35, "beta": 61.5, "gamma": 61.22}, "sites": [["Ba", "1a", 0, 0, 0], ["Ba", "1a", 0.2155, 0.2688, 0.2811], ["Ba", "1a", 0.4578, 0.5027, 0.5597], ["Nb", "1a", 0.7297, 0.7628, 0.754], ["O", "1a", 0.4335, 0.9141, 0.6162], ["O", "1a", 0.4518, 0.6162, 0.1041], ["O", "1a", 0.5121, 0.0171, 0.9593], ["O", "1a", 0.8624, 0.4571, 0.6536], ["O", "1a", 0.9048, -0.0029, 0.4729], ["O", "1a", 0.9976, 0.594, 0.9234]], "relaxed_in": "r²SCAN", "starting_structure": "a calculated one from the Alexandria database"}, "values": {"band_gap_eV": 2.39, "gap_type": "indirect, but nearly direct", "valence_top_at": "near k = (−0.01, 0.18, 0.53)", "conduction_bottom_at": "near k = (0.24, 0.49, 0.43)", "least_direct_gap_eV": 2.42, "least_direct_gap_at": "zone-boundary point k = (0.5, 0.5, 0.5)", "sizes_of_the_largest_moments_within_atomic_spheres_μB": {"O": 0.55}}, "ground_state": {"method": "r²SCAN", "program": "dft", "energy_above_hull_meV_per_atom": 93, "band_gap_eV": 1.14, "magnetic_order": "ferromagnetic", "kind_of_order_is_decided_in_this_method": false}, "notes_on_the_results": {"notes": ["Both edges belong to the minority spin.", "The remaining notes are on the crystal's structure and ground state.", "The magnetic order is undecided, since the lowest states are too close to rank with confidence.", "The gap depends on the order: in r²SCAN and on the same k-points, another state, with opposed spins and no net moment, has a gap that is 0.05 eV wider."]}, "run_times": {"this_property": ["HSE06 single point with band energies (10 atoms, 48 k-points, bands at 9 k-points, spin-polarised): 59 s on 16 vCPUs (AMD EPYC)."]}}